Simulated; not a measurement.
{"material": "amorphous Si₇₂Al₂₈ oxide", "nominal_atomic_percent": {"Al": 9.79, "O": 65.03, "Si": 25.17}, "how_its_cells_were_made": "The learned potential PET-MAD-S 1.6 cooled 6 melts of about 102 atoms (starting temperature 4100 to 4500 K) at 90 to 99 K/ps, with its pressure corrected to DFT's, to 45% of their starting temperature, and then to 300 K in a few ps. VASP, in r²SCAN+rVV10 without spin, then relaxed each glass's atoms and volume at 0 K. Springs kept the hot anions from pairing. So fast a quench leaves more disorder than a real glass has, and the composition may really crystallise or unmix.", "cell": "Number 2 of 6. One cell's values scatter about the glass's.", "atoms_in_the_cell": {"Al": 10, "O": 65, "Si": 25}, "structure": {"method": "A learned potential's quench, last relaxed in r²SCAN+rVV10 by our DFT code.", "cubic_cell_side_angstrom": 11.298, "positions_angstrom": {"Al": [[3.28, 10.75, 9.81], [2.2, 5.91, 5.04], [6.8, 6.18, 8.08], [1.32, 8.67, 8.63], [6.08, 3.22, 4.35], [7.65, 7.59, 10.35], [1.03, 8.84, 5.56], [10.3, 9.95, 6.77], [8.33, 5.61, 5.21], [5.25, 6.49, 5.87]], "O": [[11.26, 9.34, 0.49], [6.82, 10.43, 8.84], [10.63, 2.93, 6.78], [6.58, 9.31, 6.46], [2.67, 7.76, 7.96], [0.9, 4.51, 5.33], [3.44, 8.53, 3.08], [4.27, 3.02, 7.59], [8.46, 2.67, 2.2], [8.99, 8.47, 10.79], [7.0, 6.0, 6.33], [4.5, 10.55, 10.97], [4.23, 7.12, 10.06], [1.44, 7.52, 1.72], [3.62, 3.08, 10.11], [9.07, 6.81, 4.24], [0.45, 5.19, 7.78], [7.84, 3.47, 11.02], [11.22, 8.04, 9.45], [2.86, 5.32, 8.82], [9.62, 5.22, 6.26], [11.06, 1.81, 9.89], [10.6, 3.75, 3.45], [6.39, 7.52, 0.2], [8.96, 9.37, 7.6], [1.22, 7.24, 5.09], [1.37, 10.02, 2.54], [3.71, 11.22, 3.15], [6.27, 3.41, 6.05], [10.39, 3.36, 0.58], [2.75, 5.82, 3.22], [9.15, 1.11, 0.21], [5.99, 0.02, 1.77], [0.81, 4.31, 10.23], [3.75, 5.7, 5.67], [5.06, 6.52, 7.73], [10.41, 8.49, 2.75], [0.62, 9.39, 7.19], [2.15, 3.39, 3.41], [0.51, 1.86, 4.79], [6.47, 4.14, 8.64], [8.61, 1.1, 9.05], [10.31, 0.33, 6.49], [5.64, 5.06, 11.07], [3.35, 0.81, 8.8], [3.4, 4.05, 1.27], [8.1, 9.15, 4.22], [7.86, 4.16, 4.15], [4.22, 1.6, 0.82], [1.82, 2.99, 8.24], [7.71, 5.85, 9.7], [10.29, 10.56, 9.8], [5.81, 10.28, 4.2], [4.08, 6.71, 1.29], [6.36, 1.57, 7.99], [4.84, 4.14, 3.53], [6.37, 1.04, 10.6], [1.99, 9.75, 9.76], [5.78, 7.65, 4.7], [1.63, 2.31, 0.39], [9.2, 1.96, 4.73], [2.23, 9.93, 4.98], [5.8, 1.6, 3.85], [7.13, 7.89, 8.63], [10.5, 9.07, 5.2]], "Si": [[9.51, 8.34, 4.08], [2.72, 9.98, 3.47], [5.08, 6.62, 0.04], [9.07, 3.14, 3.62], [7.04, 0.7, 9.16], [3.41, 4.3, 2.86], [9.83, 0.76, 10.05], [3.21, 2.75, 0.34], [7.4, 9.31, 7.82], [2.93, 7.24, 2.28], [5.29, 0.44, 0.38], [8.93, 2.65, 0.66], [5.33, 0.18, 3.26], [5.86, 3.01, 7.52], [10.45, 9.03, 10.43], [1.5, 4.49, 8.78], [6.91, 4.51, 10.23], [10.46, 1.69, 5.74], [3.66, 6.71, 8.61], [6.59, 9.04, 4.84], [10.97, 4.5, 6.57], [0.33, 2.93, 10.93], [0.45, 8.84, 1.9], [0.73, 3.31, 4.14], [3.26, 2.39, 8.67]]}}, "density": {"method": "The volume that VASP's r²SCAN+rVV10 gave after the learned potential's quench.", "known_error": "It was 4% from the measured density (root mean square) in 45 oxide glasses and dense films.", "g_per_cm3": 2.32}, "thermal_conductivity": {"method": "Calculated by the harmonic theory of Allen and Feldman, in r²SCAN+rVV10 without spin, by our plane-wave PAW DFT code. That relaxed the cell's atoms again at its volume, to 0.003 eV/Å, and found its force constants by perturbation theory, at 500 eV and Γ. They were interpolated to 4×4×4 wavevectors, with the long-ranged forces of the Born charges. A mode's diffusivity sums its couplings to the others by the heat flux, and we gave that sum's delta function a Gaussian's standard deviation of 1.5 meV, which is four spacings of the lower half of the modes. The modes have Bose–Einstein statistics, and the structure is frozen at every temperature. Anharmonicity, the long free paths of sound waves, any electrons' heat and a film's interfaces are left out.", "known_error": "It usually reads low, and it failed its check on films. For about 55 bulk oxide glasses at room temperature, it gave a median 0.8 of the measured value, and 0.65 to 1.1 for eight in ten. About a quarter of those were measured as diffusivities, which we multiplied by our own heat capacities. For 19 oxide and nitride films the median was 0.8 too, but that range was 0.5 to 1.6, and it predicted the changes between one laboratory's films no better than assuming none. In–Zn and In–Ga–Zn oxides read 0.45 to 0.75, and no oxide of Hf or Zr could be checked. Other temperatures are nearly unchecked, and the cold values can be much lower still, as Si₃N₄'s was at 100 K.", "at_300_k_w_per_m_k": 0.942, "along_x_y_and_z_at_300_k_w_per_m_k": [1.06, 0.845, 0.923], "by_temperature_w_per_m_k": {"100 K": 0.464, "150 K": 0.647, "200 K": 0.776, "250 K": 0.871, "300 K": 0.942, "400 K": 1.04, "500 K": 1.1, "600 K": 1.14}}, "dielectric_response": {"method": "Perturbation theory in r²SCAN+rVV10 by our DFT code, on a shifted 2×2×2 mesh, with the ions' part from the harmonic modes at Γ. One soft mode can dominate that part in a cell.", "known_error": "These weren't themselves checked against measurements. In 356 oxide cells both constants were a median 2% above those of a method in VASP, whose static constant erred by about 25% against measured oxides. That one was 1.6 to 1.8 times too high for five of nine films with much La or Zr, and only 0.4 to 0.6 of the four highest measured constants, those of Nb₂O₅, SrTa₂O₆, LaLuO₃ and a bismuth borate.", "electronic_dielectric_constant": 2.23, "static_dielectric_constant": 4.32, "mean_born_charges_e": {"Al": 2.61, "O": -1.63, "Si": 3.18}}, "run_times": ["r²SCAN+rVV10 relaxation, perturbation theory with a field and Allen–Feldman sums in our DFT code (100 atoms): 426 s on 16 vCPUs (AMD EPYC)."]}